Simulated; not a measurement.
{"formula": "CePI", "space_group": "C2/m", "property": "band gap", "method": {"name": "HSE06, without phonons or spin–orbit coupling", "program": "dft", "known_error": "We have no test on such magnets, and in our tests on 44 magnetic insulators of 3d metals HSE06 missed the measured gap by 0.7 eV on average."}, "notes": ["Whether the gap is direct is judged in the zone of the magnetic cell, which is twice as large as the crystal's primitive cell and folds its bands.", "Spin–orbit coupling, which is left out, splits a partly filled f shell, and may change this gap markedly.", "The remaining notes are on the crystal's structure and ground state.", "r²SCAN leaves the 4f electron of trivalent Ce at the Fermi level, which can make an insulator a metal. A partly filled 4f shell has several states in r²SCAN, and a calculation can end in one that is up to 0.1 eV per atom above the lowest.", "r²SCAN+rVV10 can choose the wrong magnetic order, or give one to a crystal that really has none."], "caution": "The crystal's structure or ground state is in some doubt; see the notes after the results.", "structure": {"cell": {"a": 8.771, "b": 4.251, "c": 10.664, "beta": 97.55}, "sites": [["Ce", "4i", 0.1295, 0, 0.1549], ["P", "4i", 0.424, 0, 0.0701], ["I", "4i", 0.173, 0, 0.6553]], "relaxed_in": "r²SCAN+rVV10", "starting_structure": "a calculated one from the Alexandria database"}, "values": {"band_gap_eV": 0.81, "gap_type": "indirect", "least_direct_gap_eV": 1.24, "band_gap_with_spin_orbit_eV": null}, "ground_state": {"method": "r²SCAN+rVV10", "program": "dft", "energy_above_hull_meV_per_atom": 71, "band_gap_eV": 0.44, "band_gap_with_spin_orbit_eV": 0.42, "magnetic_order": "antiferromagnetic", "kind_of_order_is_decided_in_this_method": false}, "notes_on_the_results": {"notes": ["HSE06 with spin–orbit coupling isn't set up here for magnets. The change that the coupling makes in r²SCAN+rVV10 would leave a gap of 0.78 eV, but what it does to this partly filled shell there needn't hold in HSE06.", "The remaining notes are on the crystal's structure and ground state.", "The magnetic order is undecided, since the states that were compared may fill their orbitals differently."]}, "run_times": {"this_property": ["HSE06 single point with band energies, 2 runs (12 atoms, 20 k-points, bands at 7 k-points, spin-polarised): 15 to 16 min each on 16 vCPUs (AMD EPYC).", "PBEsol+U single point, with its SCF unconverged, 2 runs (12 atoms, 8 k-points, spin-polarised): 1.8 to 3.0 min each on 4 vCPUs (AMD EPYC).", "PBEsol+U single point, 2 runs (12 atoms, 8 k-points, spin-polarised): 14 s to 8.2 min each on 4 vCPUs (AMD EPYC).", "PBEsol+U search for the lowest filling of the orbitals (12 atoms, 8 k-points, spin-polarised, light settings): 30 s on 4 vCPUs (AMD EPYC).", "Together these used 9.2 vCPU-hours."]}}